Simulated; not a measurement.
{"step": "CoH(PF3)3* → Co(PF3)3* + H*", "face": "CoSi₂(110)", "about": "Part of a network of reactions for the thermal atomic layer deposition of CoSi2 on itself. The slab was cut from the crystal at rev-vdW-DF2's lattice (a = 5.349 Å), and is 7.6 Å thick, with its lowest 60% of atoms held and Co and Si outermost. In rev-vdW-DF2 its surface energy is 16% above that of the lowest face that was tried, (111), at chemical potentials midway between those of the film's equilibria with its two neighbouring solids. In rev-vdW-DF2's tests of this slab with Cl, CO and an adatom, a finer k-mesh than the energies' moved an energy of adsorption by up to 0.03 eV (1.8%), a wider cell (where the site was the same) by 0.02 eV (1.3%), and more held layers by 0.03 eV (1.8%), where the percentages are of those energies' mean size.", "method": "Plane-wave PAW DFT in our DFT code. rev-vdW-DF2 made the structures and vibrations, from starts that learned potentials proposed, and r²SCAN+rVV10, optB88-vdW and RPBE are single points on those structures. optB88-vdW is close kin to rev-vdW-DF2, so their agreement shows little, and RPBE has no dispersion, so it binds large fragments too weakly. A star marks what is adsorbed. Each fragment is alone in its cell on a clean face, where a film that grows is crowded and rough. Energies are electronic, with no zero-point energy unless they say so. The slab is Co40Si80, with its lowest 72 atoms held, in a cell of 1.62 nm² by 25 Å, with a dipole correction. Its k-mesh is 2×2 shifted for structures and 2×2 shifted for energies, which are extrapolated from a Gaussian smearing of 0.2 eV. Each energy had a search for lower electronic states. rev-vdW-DF2's also tested for a magnet, and the other methods have spin only where it found one. Wavenumbers are with the slab held still, so by the reduced mass the stretch of a bond to one of its atoms is too low, by up to about half where that atom is much the lighter. Reactants and products are each at their lowest found, and apart, from runs that aren't among those timed here. Atoms count as bonded within 1.22 times the sum of their covalent radii plus 0.1 Å, and hollows of different stacking aren't told apart.", "search": "The learned potential PET-MAD began 18 scans and 40 guesses with the bonds half made, and refined the lowest, which it also tried at 24 other places. Another learned potential climbed from 32 copies of the lowest tops. DFT tried 4 of the lowest paths, and a lower one may exist. Moves between sites and conformers are taken to be faster than the step. One calculator jumped between all these structures, which is the likely cause of any warning on its trajectory's energy.", "known_errors": ["Against 15 barriers of small molecules on Ru, Rh, Ir and NiAl, derived from measurements (three are those of functionals that match molecular beams, one of them RPBE), the mean absolute error was 0.41 eV (46% of the mean size) in rev-vdW-DF2, 0.50 (55%) in r²SCAN+rVV10, 0.35 (39%) in optB88-vdW and 0.16 (18%) in RPBE. On average rev-vdW-DF2 put the 7 from the gas 0.56 eV (77%) too low, the 5 splittings on the surface 0.29 eV (31%) too low and the 3 recombinations 0.28 eV (22%) too high. In rev-vdW-DF2, 29 differences between them of over 0.2 eV (0.87 on average) were 58% off, and 86% had the right sign. So rev-vdW-DF2 missed our pass mark (0.2 eV and 25%, with differences under 50% off and 85% right in sign). RPBE met it. Trends between faces are barely tested. No measured case had a halogen, a precursor or a large ligand, or was on Mo or a silicide.", "In all 26 whole reactions that were checked against tabulated enthalpies (of metal halides, carbonyls and RuO₄), all four methods put the way from the gaseous precursor to the film too far uphill, by a mean 1.6 to 1.9 eV a molecule (47% to 57% of the mean size). Their spread doesn't show this error, and how it's shared among the steps is unknown.", "A random 162 steps were searched again on PET-MAD alone, about three times as hard and from another seed. In rev-vdW-DF2 its top was over 0.1 eV lower (about 14% of a typical barrier) in 24, and that much higher in 11. Only 10 of the lower ones were converged saddles that lead to the products, and those were at most 0.5 eV lower.", "As a test of the program alone, VASP made r²SCAN+rVV10 single points on the same structures for 1099 steps of smaller fragments without spin. Its barriers differed from our DFT code's by a mean 0.004 eV (0.6% of their mean size), and by at most 0.03."], "outcome": "The top is a saddle that was converged on DFT's forces, with a negative curvature along its mode. DFT relaxations from its two sides gave the structures before and after it. Those could stop at 0.05 eV/Å, so either may be a shelf and no true minimum.", "top_above_the_reactants_eV": {"rev-vdW-DF2": 0.26, "r²SCAN+rVV10": 0.29, "optB88-vdW": 0.28, "RPBE": 0.29, "range": "0.03 eV, 11% of their mean size (0.03 eV without RPBE)"}, "reaction_energy_eV": {"rev-vdW-DF2": -0.21, "r²SCAN+rVV10": -0.29, "optB88-vdW": -0.21, "RPBE": -0.25, "range": "0.08 eV, 33% of their mean size (0.08 eV without RPBE)", "signs": "agree"}, "rates": {"about": "By transition-state theory, at kT/h over the highest in free energy of the top and the two sides, with no tunnelling, diffusion or count of equivalent paths. Where two fragments meet, a constant is per site, and is to be multiplied by both coverages. The adsorbate's atoms vibrate harmonically on a rigid slab, with imaginary modes and those under 50 cm⁻¹ raised to that, which understates the entropy of what is loosely bound.", "°C": [200, 300, 400], "forward": {"rev-vdW-DF2_zero_point_change_to_the_top_eV": -0.06, "rev-vdW-DF2_prefactor_over_the_top_at_300_°C_per_s": "2.3e+13", "log10_rate_constant_per_s": {"rev-vdW-DF2": [11.1, 11.6, 11.9], "r²SCAN+rVV10": [10.8, 11.3, 11.7], "optB88-vdW": [10.9, 11.4, 11.8], "RPBE": [10.9, 11.4, 11.8], "range": [0.3, 0.3, 0.2], "range_without_RPBE": [0.3, 0.3, 0.2]}}, "backward": {"rev-vdW-DF2_zero_point_change_to_the_top_eV": -0.05, "rev-vdW-DF2_prefactor_over_the_top_at_300_°C_per_s": "1.1e+13", "log10_rate_constant_per_s": {"rev-vdW-DF2": [8.4, 9.3, 9.9], "r²SCAN+rVV10": [7.3, 8.4, 9.1], "optB88-vdW": [8.3, 9.2, 9.8], "RPBE": [7.8, 8.8, 9.5], "range": [1.1, 0.9, 0.8], "range_without_RPBE": [1.1, 0.9, 0.8]}}}, "in_rev-vdW-DF2": {"apart": {"CoH(PF3)3*": "Co to 2 Co and 2 Si; P to 1 Co; H to 1 Co", "Co(PF3)3*": "Co to 2 Co and 2 Si", "H*": "H to 1 Co and 1 Si"}, "along_the_path": {"before": {"eV_against_the_top_on_the_structures_mesh": -0.13, "parting_Co1–H14_Å": 1.67, "bonded": "Co to 2 Co and 2 Si; P to 1 Co; H to 1 Co"}, "top": {"eV_against_the_top_on_the_structures_mesh": 0.0, "parting_Co1–H14_Å": 2.17, "bonded": "Co to 2 Co and 2 Si; P to 1 Co; H to 1 Co"}, "after": {"eV_against_the_top_on_the_structures_mesh": -0.45, "parting_Co1–H14_Å": 3.06, "bonded": "Co to 2 Co and 2 Si; H to 1 Co and 1 Si"}}, "at_the_top": {"bonds_to_the_slab_Å": {"Co1–Si(s)": [2.37, 2.38], "Co1–Co(s)": [2.64, 2.68], "P7–Co(s)": [2.61], "H14–Co(s)": [1.52]}, "own_bonds_Å": {"Co1–P3": 2.11, "F2–P3": 1.57, "P3–F4": 1.58, "P3–F5": 1.58, "Co1–P7": 2.13, "F6–P7": 1.59, "P7–F8": 1.59, "P7–F9": 1.61, "Co1–P11": 2.1, "F10–P11": 1.58, "P11–F12": 1.57, "P11–F13": 1.58}, "bader_charge_e": -0.36, "bader_charges_e": {"Co1": -0.01, "F2": -0.78, "P3": 2.37, "F4": -0.8, "F5": -0.81, "F6": -0.8, "P7": 2.25, "F8": -0.81, "F9": -0.79, "F10": -0.8, "P11": 2.38, "F12": -0.78, "F13": -0.81}, "work_function_eV": {"clean": 5.1, "with_it": 5.27}, "d_band_centre_of_the_bonded_atoms_when_clean_eV": -1.15, "largest_move_of_a_slab_atom_Å": 0.12, "wavenumbers_cm-1": "500i 21 33 37 39 49 66 77 81 85 97 116 143 181 186 191 205 210 211 298 307 314 332 344 357 367 377 400 421 483 488 498 718 772 797 810 822 824 830 833 866 1799", "structure_Å": "Co1 0.00 0.00 1.90; F2 -1.56 0.44 4.62; P3 -1.58 0.75 3.08; F4 -1.79 2.31 3.18; F5 -3.08 0.33 2.81; F6 1.40 2.93 2.84; P7 1.46 1.35 2.65; F8 3.02 1.09 2.63; F9 1.36 1.11 4.25; F10 2.27 -1.85 3.17; P11 0.71 -1.62 3.04; F12 0.36 -1.65 4.57; F13 0.30 -3.10 2.71; H14 -1.61 -1.37 1.43; Co(s) 1.14 1.59 0.07; Co(s) -1.11 -1.46 -0.01; Si(s) 1.07 -0.72 -0.09; Si(s) -1.05 0.87 -0.05"}}, "notes": ["Whatever has over nine atoms other than H is in a wider cell than the rest. Each energy is taken against its own cell's clean slab."], "run_times": ["a search for a fragment's poses with the learned potential PET-MAD (134 atoms): 1,760 s on 16 vCPUs (AMD EPYC).", "a search for a step's saddles with the learned potential PET-MAD (134 atoms): 1,242 s on 16 vCPUs (Intel Xeon).", "rev-vdW-DF2 search for a saddle and its ends in our DFT code, with the learned potential PET-MAD choosing the steps, 2 runs (134 atoms): 2,294 to 2,532 s each on 16 vCPUs (Intel Xeon).", "rev-vdW-DF2 relaxation of a slab in our DFT code (120 atoms): 55 s on 16 vCPUs (AMD EPYC).", "rev-vdW-DF2 single point on a slab in our DFT code, with a search for lower electronic states, 3 runs (120 to 134 atoms): 35 to 1,263 s each on 16 vCPUs (AMD EPYC, Intel Xeon).", "r²SCAN+rVV10 single point on a slab in our DFT code, with a search for lower electronic states, 2 runs (120 to 134 atoms): 188 to 339 s each on 16 vCPUs (Intel Xeon).", "optB88-vdW single point on a slab in our DFT code, with a search for lower electronic states, 2 runs (120 to 134 atoms): 44 to 90 s each on 16 vCPUs (AMD EPYC, Intel Xeon).", "RPBE single point on a slab in our DFT code, with a search for lower electronic states, 2 runs (120 to 134 atoms): 36 to 92 s each on 16 vCPUs (AMD EPYC, Intel Xeon).", "searches for saddles and their ends with a learned potential, and not DFT (134 atoms): 28 s on one shared H100.", "rev-vdW-DF2 force constants of an adsorbate by finite differences in our DFT code, 3 runs (134 atoms): 477 to 855 s each on 16 vCPUs (AMD EPYC, Intel Xeon)."]}